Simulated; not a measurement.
{"formula": "SrTi(AsO4)2", "space_group": "P-3", "property": "relaxed structure and formation energy", "method": {"name": "r²SCAN", "program": "dft", "known_error": "On oxides and halides in our tests, it missed measured formation enthalpies by 0.07 eV per atom and volumes by 1% on average. Its competing phases and elements may have used any of our builds. Put on one zero, their energies agreed within 0.13 meV per atom in nine of ten, but about one magnetic run in fifty ended in another state."}, "notes": ["A learned potential took the relaxation's first steps, and DFT finished it. No distortion of lower symmetry was looked for, except any that an order of spins or orbitals brings, so the crystal may be unstable against one.", "The hull is built from a list of measured and predicted phases of these elements, in the same method. Most of those were relaxed by a learned potential and then loosely by DFT, which in a few left the potential's cell as it was.", "In our tests the cohesive energies of 22 transition metals missed by 0.4 eV per atom on average, and a compound carries its elements' errors in proportion.", "A label such as O1 counts that element's sites, in the structure's order.", "Our list of phases has no other structure of this formula, so none was compared.", "In a wide-gap oxide of Ti, V, Nb, Ta, Mo or W, the gap in r²SCAN is typically 0 to 15% below the measured edge of absorption, by our tests."], "values": {"formation_energy_eV_per_atom": -2.233, "energy_above_hull_meV_per_atom": 49, "cohesive_energy_eV_per_atom": 5.15, "band_gap_eV": 3.03, "gap_is_direct": false, "least_direct_gap_eV": 3.22, "density_g_per_cm3": 4.24, "volume_Å3_per_atom": 13.5, "magnetic_order": "none", "dimensions_of_bonding": 3, "is_polar": false, "nearest_neighbours_Å": {"As–O": 1.65, "Ti–O": 1.94, "Sr–O": 2.83}, "neighbours": {"Sr": "12 O (6 at 2.83 and 6 at 2.96 Å) [SrO₁₂ cuboctahedron]", "Ti": "6 O at 1.94 Å [TiO₆ octahedron, angles 86 to 94°]", "As": "4 O (1 at 1.65 and 3 at 1.69 Å) [AsO₄ tetrahedron]", "O1": "1 As at 1.65 Å and 3 Sr at 2.96 Å", "O2": "1 As at 1.69 Å, 1 Ti at 1.94 Å (As–O–Ti 141°) and 1 Sr at 2.83 Å"}, "shortest_distances_of_other_pairs_Å": {"Sr–Ti": 3.58}, "lowest_mixture_of_other_formulas": [{"formula": "SrAs2O6", "space_group": "P6_3/mcm", "share_of_atoms": 0.75, "formation_energy_eV_per_atom": -1.934, "structure_is_from": "the Materials Project"}, {"formula": "TiO2", "space_group": "I4_1/amd", "share_of_atoms": 0.25, "formation_energy_eV_per_atom": -3.326, "structure_is_from": "the Materials Project"}], "energy_above_that_mixture_meV_per_atom": 49}, "structure": {"cell": {"a": 5.113, "c": 7.154}, "sites": [["Sr", "1a", 0, 0, 0], ["Ti", "1b", 0, 0, 0.5], ["As", "2d", "1/3", "2/3", 0.2574], ["O", "2d", "1/3", "2/3", 0.0264], ["O", "6g", 0.0596, 0.3242, 0.3334]], "relaxed_in": "r²SCAN", "before_relaxation": {"source": "a calculated one from the Alexandria database", "space_group": "P-3", "cell": {"a": 5.228, "c": 7.253}, "sites": [["Sr", "1a", 0, 0, 0], ["Ti", "1b", 0, 0, 0.5], ["As", "2d", "1/3", "2/3", 0.2583], ["O", "2d", "1/3", "2/3", 0.0262], ["O", "6g", 0.0657, 0.3216, 0.3332]]}}, "notes_on_the_results": {"notes": ["Through its 12 O, Sr shares faces with 2 Ti, and edges with 6 Sr and 6 As. Through its 6 O, Ti shares faces with 2 Sr, and corners with 6 As. Through its 4 O, As shares edges with 3 Sr, and corners with 3 Ti.", "The formation energy is relative to fcc Sr (ferromagnetic in r²SCAN, unlike the real metal; the moments lower that metal by about 8 meV per Sr atom), ω-Ti (lower in r²SCAN than its usual form), black As (not its usual form) and O₂ molecules.", "The TiO₂ in the mixture lies 14 meV per atom below its usual form, which is in space group P4_2/mnm (COD 9001681).", "No moments survive from a start with parallel spins.", "The band gap is indirect, from a point near k = (0.33, 0.33, 0.13) to M. The least direct gap lies at a point near k = (0.16, 0.42, 0.06). Here k is in the reciprocal axes of the conventional cell."]}, "run_times": {"relaxation_and_ground_state": ["The learned potential PET-MAD, first guess at the structure, which DFT may not use (12 atoms): 13 s on 4 vCPUs (AMD EPYC).", "r²SCAN single point, 2 runs (12 atoms): 10 s (72 k-points, spin-polarised) and 12 s (288 k-points) on 4 vCPUs (AMD EPYC).", "r²SCAN relaxation (12 atoms, 72 k-points, 7 steps): 18 s on 4 vCPUs (AMD EPYC).", "r²SCAN single point with band energies, 3 runs (12 atoms, 72 k-points): from 13 s (bands at 69 k-points) to 17 s (bands at 72 k-points) on 4 vCPUs (AMD EPYC), summing to 43 s.", "Together these used 6.4 vCPU-minutes."]}}